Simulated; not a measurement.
{"formula": "UH12C8O6", "space_group": "P-1", "property": "effective masses", "method": {"name": "r²SCAN+rVV10 without spin–orbit coupling or phonons, as the bare bands' conductivity masses, averaged over each edge's carriers at 300 K", "program": "The DFT code and BoltzTraP2 26.3.1"}, "notes": ["A carrier's mass is the harmonic mean over directions.", "The distance to the next band is the least at one k-point, among the states within 0.1 eV of the edge.", "A density-of-states mass gives the effective density of states at 300 K, and can lie under the conductivity mass where a band isn't parabolic.", "Values are capped at 50 mₑ. A heavier mass is only rough, and the interpolation's noise can make it far too light.", "In reality an actinide's 5f bands are much changed by spin–orbit coupling and by correlation, which are left out, so the figures for any edge that is made of them are only a rough guide.", "Coordinates of k are in the reciprocal axes of the conventional cell.", "The remaining notes are on the crystal's structure and ground state.", "The gap in r²SCAN+rVV10 is typically 20 to 30% too narrow, by our tests.", "With spin–orbit coupling a gap in r²SCAN+rVV10 is usually too narrow, so it needn't be nearer the real one than the gap without."], "caution": "Some of these results are doubtful; see the notes after them.", "values": {"electron_mass_mₑ": 46, "electron_masses_by_direction_mₑ": {"along a": 16, "at 26° from the normal to the ac plane": "over 50", "at 10° from [011]": "over 50"}, "electron_mass_within_layers_mₑ": 31, "electron_density_of_states_mass_mₑ": 33, "effective_density_of_conduction_states_at_300_K_per_cm3": 4.7e+21, "conduction_bottom_at": "Γ", "distance_to_the_next_conduction_band_eV": 0.01, "hole_mass_mₑ": 1.9, "hole_masses_by_direction_mₑ": {"at 24° from [11−1]": 0.79, "at 7° from a": 3.6, "at 17° from [1−1−1]": "over 50"}, "hole_mass_within_layers_mₑ": 1.3, "hole_density_of_states_mass_mₑ": 5.2, "effective_density_of_valence_states_at_300_K_per_cm3": 3e+20, "valence_top_at": "zone-boundary point k = (0, 0, 0.5)", "distance_to_the_next_valence_band_eV": 0.19}, "structure": {"cell": {"a": 4.365, "b": 5.372, "c": 10.487, "alpha": 80.05, "beta": 80.95, "gamma": 85.37}, "sites": [["U", "1a", 0, 0, 0], ["H", "2i", 0.1954, 0.7815, 0.6845], ["H", "2i", 0.2144, 0.5681, 0.3398], ["H", "2i", 0.213, 0.1805, 0.5163], ["H", "2i", 0.2975, 0.5913, 0.5626], ["H", "2i", 0.3056, -0.0017, 0.3908], ["H", "2i", 0.3145, 0.3812, 0.2198], ["C", "2i", 0.3932, 0.6966, 0.6264], ["C", "2i", 0.4092, 0.096, 0.456], ["C", "2i", 0.416, 0.4822, 0.2838], ["C", "2i", 0.4157, 0.3063, 0.8027], ["O", "2i", 0.0502, 0.738, 0.9161], ["O", "2i", 0.149, 0.2553, 0.7877], ["O", "2i", 0.4654, 0.8295, 0.1016]], "relaxed_in": "r²SCAN+rVV10", "starting_structure": "a measured one from the Crystallography Open Database"}, "ground_state": {"method": "r²SCAN+rVV10", "program": "dft", "energy_above_hull_meV_per_atom": 107, "magnetic_order": "none"}, "notes_on_the_results": {"notes": ["The conduction band comes within 0.02 eV of its bottom at the zone-boundary point k = (0, 0, 0.5) too.", "Electrons, whose edge lies at Γ: 15.6 mₑ along a, 1400 at 26° from the normal to the ac plane and 6800 at 10° from [011], with a harmonic mean of 46.2. Within the layers the mass runs from 15.6 mₑ along a to 1400 at 23° from [01−1], with a harmonic mean of 30.9, or 23.8 with the heavier counted as 50. Their band comes within 0.02 eV of that edge at the zone-boundary point k = (0, 0, 0.5), where the gap counts as direct. Their density-of-states mass, with all bands and valleys, is 32.6 mₑ. At the edge's own wavevector, the next band lies 0.08 eV higher. Among the states within 0.1 eV of the edge, that vertical distance falls to about 0.01 eV.", "Holes, whose edge lies at the zone-boundary point k = (0, 0, 0.5): 0.79 mₑ at 24° from [11−1], 3.64 at 7° from a and 61 at 17° from [1−1−1], with a harmonic mean of 1.92. Within the layers the mass runs from 0.79 mₑ at 23° from [11−1] to 3.64 at 7° from a, with a harmonic mean of 1.29. Their density-of-states mass, with all bands and valleys, is 5.24 mₑ. At the edge's own wavevector, the next band lies 0.28 eV lower. Among the states within 0.1 eV of the edge, that vertical distance falls to about 0.19 eV.", "With spin–orbit coupling the conduction bottom is at the zone-boundary point k = (0, 0.5, 0), so the electrons' masses may differ from these.", "The remaining notes are on the crystal's structure and ground state.", "Its volume ends 6% smaller than in the measured structure from which it began. The calculation leaves out thermal and zero-point expansion."], "on_the_method": {"known_error": "We have no test on bands as narrow as its electrons', whose masses depend strongly on the functional, and whose real carriers often hop as small polarons."}}, "run_times": {"this_property": ["r²SCAN+rVV10 single point with band energies, 6 runs (27 atoms, 48 k-points): from 9 s (bands at 1 k-point) to 25 s (bands at 320 k-points) on 16 vCPUs (AMD EPYC), summing to 1.9 min.", "BoltzTraP2, band interpolation and Boltzmann transport (27 atoms, 8 bands, 655 irreducible k-points): 9 s on 4 vCPUs (Intel Xeon).", "Together these used 32 vCPU-minutes."]}}